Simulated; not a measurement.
{"series": "Rh(CH2CHCH2)3* → Rh(CH2CHCH2)2* + CH2CHCH2* on Rh(211)", "what_changes": "the layer that covers the face", "about": "These values are gathered from the members' own records, and the series may have further members that aren't given here. A pair of members is compared in the methods that have both. The methods disagree on it if two put it in opposite orders, each by more than any stated margin, and it's otherwise too close to tell if one is within that margin. Signs are counted likewise. A percentage is null where the mean size is within the margin. Agreement between methods doesn't show that they're right.", "quantities": [{"quantity": "the top above the free molecule, in eV", "methods_and_checks": ["Plane-wave PAW DFT. rev-vdW-DF2 made the structures and vibrations, from starts that learned potentials proposed, and r²SCAN+rVV10, optB88-vdW and RPBE are single points on those structures. optB88-vdW is close kin to rev-vdW-DF2, so their agreement shows little. RPBE has no dispersion, so it binds large fragments too weakly, to the slab and to each other. A star marks what is adsorbed. Energies are electronic, with no zero-point energy unless they say so. PET-MAD ran with D3 dispersion. A covered cell keeps its whole layer, and no barrier to getting through that is counted. Against 15 barriers of small molecules on Ru, Rh, Ir and NiAl, derived from measurements (three are those of functionals that match molecular beams, one of them RPBE), the mean absolute error was 0.41 eV (46% of the mean size) in rev-vdW-DF2, 0.50 (55%) in r²SCAN+rVV10, 0.35 (39%) in optB88-vdW and 0.16 (18%) in RPBE. On average rev-vdW-DF2 put the 7 from the gas 0.56 eV (77%) too low, the 5 splittings on the surface 0.29 eV (31%) too low and the 3 recombinations 0.28 eV (22%) too high. In rev-vdW-DF2, 29 differences between them of over 0.2 eV (0.87 on average) were 58% off, and 86% had the right sign. So rev-vdW-DF2 missed our pass mark (0.2 eV and 25%, with differences under 50% off and 85% right in sign). RPBE met it. Trends between faces are barely tested. No measured case had a halogen, a precursor or a large ligand, or was on Mo or a silicide. That check is of clean faces. Among spectators only two values were checked, water's binding among O on Ru and CO's barrier to burning among O on Rh (with 0.44 of a layer, against the measured 0.5), and the mean absolute error was 0.18 eV (20% of the mean size) in rev-vdW-DF2, 0.33 (37%) in r²SCAN+rVV10, 0.18 (21%) in optB88-vdW and 0.27 (30%) in RPBE. These are too few for a pass."], "members": [{"member": "none", "note": "The reactants are still whole on both sides of this saddle, so it only changes how they're bound.", "rev-vdW-DF2": -4.11, "r²SCAN+rVV10": -4.77, "optB88-vdW": -3.97, "RPBE": -1.38}, {"member": "CH2CHCH2*, 4 in the cell, or 2.2 a nm²", "note": "On the lowest proposed path DFT found no saddle, and its start relaxed straight to the products. Its own record lists doubts.", "rev-vdW-DF2": -2.12, "r²SCAN+rVV10": -2.75, "optB88-vdW": -2.0, "RPBE": 1.95}, {"member": "CO*, 13 in the cell, or 7.3 a nm²", "note": "Its own record lists doubts.", "rev-vdW-DF2": -2.51, "r²SCAN+rVV10": -3.25, "optB88-vdW": -2.48, "RPBE": 1.73}, {"member": "NH*, 14 in the cell, or 7.9 a nm²", "note": "Its own record lists doubts.", "rev-vdW-DF2": -1.56, "r²SCAN+rVV10": -2.11, "optB88-vdW": -1.69, "RPBE": 1.21}, {"member": "O*, 14 in the cell, or 7.9 a nm²", "note": "Its own record lists doubts.", "rev-vdW-DF2": -1.65, "r²SCAN+rVV10": -2.21, "optB88-vdW": -1.72, "RPBE": 1.09}, {"member": "H*, 20 in the cell, or 11.2 a nm²", "note": "On the lowest proposed path DFT found no saddle, and its start relaxed straight to the products. Its own record lists doubts.", "r²SCAN+rVV10": -3.66, "optB88-vdW": -2.75, "RPBE": 0.07}]}]}